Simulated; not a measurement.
{"formula": "ZnS", "space_group": "P3m1", "property": "electric field gradients and quadrupole couplings", "method": {"name": "r²SCAN", "program": "dft", "known_error": "In our tests on 74 crystals, 83 quadrupole couplings of various elements lay typically 10% from the measured ones, and within 25% four times in five, though small ones can be far off."}, "notes": ["The gradients are for atoms at rest. Vzz is the tensor's principal value of largest size. A coupling is the size of eQVzz/h, for the isotope's tabulated quadrupole moment Q (Stone, IAEA, INDC(NDS)-0833, 2021). A site's number counts its element's sites in the structure's order.", "The remaining notes are on the crystal's structure and ground state.", "The gap in r²SCAN is typically 20 to 30% too narrow, by our tests."], "values": {"sites": {"Zn1": {"Vzz_1e21_V_per_m2": 0.011, "asymmetry": 0.0, "Vzz_axis": "along c (towards a neighbouring S)", "isotope": "67Zn", "quadrupole_coupling_size_MHz": 0.031, "highest_NQR_line_MHz": 0.009}, "Zn2": {"Vzz_1e21_V_per_m2": 0.02, "asymmetry": 0.0, "Vzz_axis": "along c (towards a neighbouring S)", "isotope": "67Zn", "quadrupole_coupling_size_MHz": 0.06, "highest_NQR_line_MHz": 0.018}, "Zn3": {"Vzz_1e21_V_per_m2": 0.0}, "Zn4": {"Vzz_1e21_V_per_m2": 0.0}, "Zn5": {"Vzz_1e21_V_per_m2": 0.0}, "Zn6": {"Vzz_1e21_V_per_m2": 0.0}, "Zn7": {"Vzz_1e21_V_per_m2": 0.0}, "Zn8": {"Vzz_1e21_V_per_m2": 0.0}, "Zn9": {"Vzz_1e21_V_per_m2": -0.101, "asymmetry": 0.0, "Vzz_axis": "along c (towards a neighbouring S)", "isotope": "67Zn", "quadrupole_coupling_size_MHz": 0.299, "highest_NQR_line_MHz": 0.09}, "Zn10": {"Vzz_1e21_V_per_m2": 0.0}, "Zn11": {"Vzz_1e21_V_per_m2": 0.0}, "Zn12": {"Vzz_1e21_V_per_m2": 0.0}, "Zn13": {"Vzz_1e21_V_per_m2": 0.0}, "Zn14": {"Vzz_1e21_V_per_m2": 0.0}, "Zn15": {"Vzz_1e21_V_per_m2": 0.0}, "Zn16": {"Vzz_1e21_V_per_m2": -0.095, "asymmetry": 0.0, "Vzz_axis": "along c (towards a neighbouring S)", "isotope": "67Zn", "quadrupole_coupling_size_MHz": 0.281, "highest_NQR_line_MHz": 0.084}, "Zn17": {"Vzz_1e21_V_per_m2": -0.005, "asymmetry": 0.0, "Vzz_axis": "along c (towards a neighbouring S)", "isotope": "67Zn", "quadrupole_coupling_size_MHz": 0.015, "highest_NQR_line_MHz": 0.005}, "Zn18": {"Vzz_1e21_V_per_m2": 0.0}, "Zn19": {"Vzz_1e21_V_per_m2": 0.0}, "Zn20": {"Vzz_1e21_V_per_m2": 0.0}, "Zn21": {"Vzz_1e21_V_per_m2": 0.0}, "Zn22": {"Vzz_1e21_V_per_m2": 0.0}, "Zn23": {"Vzz_1e21_V_per_m2": 0.017, "asymmetry": 0.0, "Vzz_axis": "along c (towards a neighbouring S)", "isotope": "67Zn", "quadrupole_coupling_size_MHz": 0.05, "highest_NQR_line_MHz": 0.015}, "Zn24": {"Vzz_1e21_V_per_m2": 0.028, "asymmetry": 0.0, "Vzz_axis": "along c (towards a neighbouring S)", "isotope": "67Zn", "quadrupole_coupling_size_MHz": 0.084, "highest_NQR_line_MHz": 0.025}, "S1": {"Vzz_1e21_V_per_m2": 0.071, "asymmetry": 0.0, "isotope": "33S", "quadrupole_coupling_size_MHz": 0.12, "highest_NQR_line_MHz": 0.06}, "S2": {"Vzz_1e21_V_per_m2": 0.012, "asymmetry": 0.0, "isotope": "33S", "quadrupole_coupling_size_MHz": 0.02, "highest_NQR_line_MHz": 0.01}, "S3": {"Vzz_1e21_V_per_m2": 0.009, "asymmetry": 0.0, "isotope": "33S", "quadrupole_coupling_size_MHz": 0.014, "highest_NQR_line_MHz": 0.007}, "S4": {"Vzz_1e21_V_per_m2": 0.008, "asymmetry": 0.0, "isotope": "33S", "quadrupole_coupling_size_MHz": 0.014, "highest_NQR_line_MHz": 0.007}, "S5": {"Vzz_1e21_V_per_m2": 0.009, "asymmetry": 0.0, "isotope": "33S", "quadrupole_coupling_size_MHz": 0.015, "highest_NQR_line_MHz": 0.007}, "S6": {"Vzz_1e21_V_per_m2": 0.008, "asymmetry": 0.0, "isotope": "33S", "quadrupole_coupling_size_MHz": 0.013, "highest_NQR_line_MHz": 0.007}, "S7": {"Vzz_1e21_V_per_m2": 0.008, "asymmetry": 0.0, "isotope": "33S", "quadrupole_coupling_size_MHz": 0.013, "highest_NQR_line_MHz": 0.006}, "S8": {"Vzz_1e21_V_per_m2": 0.0}, "S9": {"Vzz_1e21_V_per_m2": 0.195, "asymmetry": 0.0, "isotope": "33S", "quadrupole_coupling_size_MHz": 0.327, "highest_NQR_line_MHz": 0.164}, "S10": {"Vzz_1e21_V_per_m2": 0.008, "asymmetry": 0.0, "isotope": "33S", "quadrupole_coupling_size_MHz": 0.013, "highest_NQR_line_MHz": 0.007}, "S11": {"Vzz_1e21_V_per_m2": 0.008, "asymmetry": 0.0, "isotope": "33S", "quadrupole_coupling_size_MHz": 0.014, "highest_NQR_line_MHz": 0.007}, "S12": {"Vzz_1e21_V_per_m2": 0.009, "asymmetry": 0.0, "isotope": "33S", "quadrupole_coupling_size_MHz": 0.014, "highest_NQR_line_MHz": 0.007}, "S13": {"Vzz_1e21_V_per_m2": 0.008, "asymmetry": 0.0, "isotope": "33S", "quadrupole_coupling_size_MHz": 0.014, "highest_NQR_line_MHz": 0.007}, "S14": {"Vzz_1e21_V_per_m2": 0.008, "asymmetry": 0.0, "isotope": "33S", "quadrupole_coupling_size_MHz": 0.014, "highest_NQR_line_MHz": 0.007}, "S15": {"Vzz_1e21_V_per_m2": 0.006, "asymmetry": 0.0, "isotope": "33S", "quadrupole_coupling_size_MHz": 0.01, "highest_NQR_line_MHz": 0.005}, "S16": {"Vzz_1e21_V_per_m2": 0.192, "asymmetry": 0.0, "isotope": "33S", "quadrupole_coupling_size_MHz": 0.323, "highest_NQR_line_MHz": 0.161}, "S17": {"Vzz_1e21_V_per_m2": 0.006, "asymmetry": 0.0, "isotope": "33S", "quadrupole_coupling_size_MHz": 0.01, "highest_NQR_line_MHz": 0.005}, "S18": {"Vzz_1e21_V_per_m2": 0.008, "asymmetry": 0.0, "isotope": "33S", "quadrupole_coupling_size_MHz": 0.013, "highest_NQR_line_MHz": 0.006}, "S19": {"Vzz_1e21_V_per_m2": 0.009, "asymmetry": 0.0, "isotope": "33S", "quadrupole_coupling_size_MHz": 0.015, "highest_NQR_line_MHz": 0.007}, "S20": {"Vzz_1e21_V_per_m2": 0.008, "asymmetry": 0.0, "isotope": "33S", "quadrupole_coupling_size_MHz": 0.014, "highest_NQR_line_MHz": 0.007}, "S21": {"Vzz_1e21_V_per_m2": 0.008, "asymmetry": 0.0, "isotope": "33S", "quadrupole_coupling_size_MHz": 0.013, "highest_NQR_line_MHz": 0.006}, "S22": {"Vzz_1e21_V_per_m2": 0.008, "asymmetry": 0.0, "isotope": "33S", "quadrupole_coupling_size_MHz": 0.013, "highest_NQR_line_MHz": 0.007}, "S23": {"Vzz_1e21_V_per_m2": 0.072, "asymmetry": 0.0, "isotope": "33S", "quadrupole_coupling_size_MHz": 0.121, "highest_NQR_line_MHz": 0.061}, "S24": {"Vzz_1e21_V_per_m2": 0.005, "asymmetry": 0.0, "isotope": "33S", "quadrupole_coupling_size_MHz": 0.0085, "highest_NQR_line_MHz": 0.0042}}}, "structure": {"cell": {"a": 3.811, "c": 74.701}, "sites": [["Zn", "1a", 0, 0, 0], ["Zn", "1a", 0, 0, 0.0834], ["Zn", "1a", 0, 0, 0.2084], ["Zn", "1a", 0, 0, 0.3334], ["Zn", "1a", 0, 0, 0.4583], ["Zn", "1a", 0, 0, 0.5833], ["Zn", "1a", 0, 0, 0.7083], ["Zn", "1a", 0, 0, 0.8333], ["Zn", "1b", "1/3", "2/3", 0.0417], ["Zn", "1b", "1/3", "2/3", 0.1667], ["Zn", "1b", "1/3", "2/3", 0.2917], ["Zn", "1b", "1/3", "2/3", 0.4167], ["Zn", "1b", "1/3", "2/3", 0.5417], ["Zn", "1b", "1/3", "2/3", 0.6667], ["Zn", "1b", "1/3", "2/3", 0.7916], ["Zn", "1b", "1/3", "2/3", 0.9167], ["Zn", "1c", "2/3", "1/3", 0.1251], ["Zn", "1c", "2/3", "1/3", 0.25], ["Zn", "1c", "2/3", "1/3", 0.375], ["Zn", "1c", "2/3", "1/3", 0.5], ["Zn", "1c", "2/3", "1/3", 0.625], ["Zn", "1c", "2/3", "1/3", 0.75], ["Zn", "1c", "2/3", "1/3", 0.8749], ["Zn", "1c", "2/3", "1/3", 0.9584], ["S", "1a", 0, 0, 0.0312], ["S", "1a", 0, 0, 0.1146], ["S", "1a", 0, 0, 0.2396], ["S", "1a", 0, 0, 0.3646], ["S", "1a", 0, 0, 0.4896], ["S", "1a", 0, 0, 0.6146], ["S", "1a", 0, 0, 0.7396], ["S", "1a", 0, 0, 0.8645], ["S", "1b", "1/3", "2/3", 0.073], ["S", "1b", "1/3", "2/3", 0.198], ["S", "1b", "1/3", "2/3", 0.3229], ["S", "1b", "1/3", "2/3", 0.4479], ["S", "1b", "1/3", "2/3", 0.5729], ["S", "1b", "1/3", "2/3", 0.6979], ["S", "1b", "1/3", "2/3", 0.8229], ["S", "1b", "1/3", "2/3", 0.9479], ["S", "1c", "2/3", "1/3", 0.1563], ["S", "1c", "2/3", "1/3", 0.2813], ["S", "1c", "2/3", "1/3", 0.4063], ["S", "1c", "2/3", "1/3", 0.5313], ["S", "1c", "2/3", "1/3", 0.6562], ["S", "1c", "2/3", "1/3", 0.7812], ["S", "1c", "2/3", "1/3", 0.9062], ["S", "1c", "2/3", "1/3", 0.9896]], "relaxed_in": "r²SCAN", "starting_structure": "a calculated one from the Materials Project"}, "ground_state": {"method": "r²SCAN", "program": "dft", "energy_above_hull_meV_per_atom": 0, "magnetic_order": "none"}, "notes_on_the_results": {"notes": ["At Zn3, Zn4, Zn5, Zn6, Zn7, Zn8, Zn10, Zn11, Zn12, Zn13, Zn14, Zn15, Zn18, Zn19, Zn20, Zn21, Zn22 and S8, Vzz is under 0.005 in size, and is counted as zero."]}, "run_times": {"this_property": ["r²SCAN single point with electric field gradients (48 atoms, 100 k-points): 82 s on 16 vCPUs (Intel Xeon)."]}}